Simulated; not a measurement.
{"formula": "CuCd(AsO4)(OH)", "space_group": "Pnma", "property": "refractive index and optical absorption", "method": {"name": "r²SCAN by independent particles, moved to HSE06's gap, without excitons, local fields, phonons or spin–orbit coupling", "program": "dft", "known_error": "We have no test on magnets, and in our tests on 54 other crystals with direct gaps over 1.2 eV, it missed the refractive index measured below the gap by 3% on average."}, "notes": ["The onsets share the error of HSE06's gap. In our tests on nine magnetic oxides of copper, HSE06's gap was always wider than the measured one, by 1.4 eV on average.", "The remaining notes are on the crystal's structure and ground state.", "r²SCAN can choose the wrong magnetic order, or give one to a crystal that really has none."], "caution": "Some of these results are doubtful; see the notes after them.", "values": {"refractive_index_at_long_wavelengths": 1.87, "electronic_permittivity": 3.48, "refractive_index_at_589_nm": 1.9, "refractive_index_at_589_nm_by_polarisation": {"along a": 1.89, "along b": 1.92, "along c": 1.89}, "birefringence_at_long_wavelengths": 0.025, "birefringence_at_589_nm": 0.03, "abbe_number": 28, "onset_of_direct_absorption_at_1_per_μm_eV": 3.53, "onset_above_band_gap_eV": 0.11, "onset_of_direct_absorption_at_10_per_μm_eV": 3.7, "direct_absorption_at_589_nm_per_μm": 0, "efficiency_of_an_ideal_solar_cell_0.5_μm_thick_by_direct_absorption_percent": 1.2}, "structure": {"cell": {"a": 7.394, "b": 5.876, "c": 9.113}, "sites": [["Cu", "4a", 0, 0, 0], ["Cd", "4c", 0.1237, 0.25, 0.3162], ["H", "4c", 0.2608, 0.25, 0.0275], ["As", "4c", 0.1307, 0.25, 0.659], ["O", "4c", 0.1372, 0.25, 0.0695], ["O", "4c", 0.3193, 0.25, 0.5462], ["O", "4c", 0.4655, 0.25, 0.9681], ["O", "8d", 0.1247, 0.0105, 0.762]], "relaxed_in": "r²SCAN", "starting_structure": "a measured one from the Crystallography Open Database"}, "ground_state": {"method": "r²SCAN", "program": "dft", "energy_above_hull_meV_per_atom": 0, "magnetic_order": "antiferromagnetic"}, "notes_on_the_results": {"notes": ["Every transition is moved up by 2.16 eV, which makes the least direct gap 3.42 eV, as in HSE06. That is also its band gap.", "The transition across r²SCAN's least direct gap is forbidden or nearly so: its Kane energy 2|p|²/m is under 0.01 eV. The first transition at that point whose mean Kane energy is 1 eV or more lies 2.44 eV higher.", "The polarisations' onsets lie close together: their spread, from where one reaches 1 per μm to where all do, is 0.06 eV.", "Up to 10 eV, the mean ε₂, smoothed by 0.1 eV, has 5 peaks, of which the lowest in energy and the most prominent are 0.85 at 3.8 eV, 0.75 at 4.3 eV, 2.2 at 8.7 eV and 2.4 at 9.7 eV.", "The shift exceeds the gap that it corrects, so the strength of the absorption near the edge is uncertain. Where that absorption is strong, the index is uncertain too, even at long wavelengths. In a magnet one shift for all transitions is crude, and those within an ion's own shell, which colour many such crystals, are missing. Its magnetic order, with its orbitals, has less symmetry than the given structure, and so adds to any difference between polarisations. Domains, or warmth, would average that part out.", "The remaining notes are on the crystal's structure and ground state.", "Without a U, the gap in r²SCAN of a compound with moments on an open d shell can be several times too narrow."]}, "run_times": {"this_property": ["HSE06 single point (72 atoms, 9 k-points, spin-polarised): 80 s on 32 vCPUs (AMD EPYC).", "r²SCAN single point with independent-particle optics (72 atoms, 48 k-points, 12-point k-mesh for the optics, 524 bands, k·p interpolation between the k-points, spin-polarised): 3.4 min on 16 vCPUs (AMD EPYC).", "r²SCAN single point with independent-particle optics (72 atoms, 48 k-points, 1 k-point for the optics, 87 empty bands, spin-polarised): 3.2 min on 16 vCPUs (AMD EPYC).", "Together these used 2.5 vCPU-hours."]}}